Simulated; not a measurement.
{"case": "Li as an interstitial at the interface of Ge on Si(110)", "method": "The results below are calculated by density functional theory, and not measured. Each follows the name of its functional. The learned potential PET-MAD relaxed 119 starting structures. From its lowest, the roomiest holes and displacements of the best, r²SCAN in our DFT code (PAW, 500 eV, Gaussian smearing of 0.1 eV) relaxed 24 to 0.02 eV/Å on a shifted 3×3 k-mesh, and gave the listed sites' values on 9×6. The cell keeps the clean superlattice's size. HSE06, also in our DFT code, ran on the whole cell at r²SCAN's structures. Its value is its difference from r²SCAN on 3×3, added to r²SCAN's. Taking that on 2×2 instead moves the energies and shifts that are given by up to 0.01 eV. Band edges are the bulk crystal's in the same functional, placed in the cell by the potential at its atoms. For the lower density, only each region's lowest site, and any undistorted rival of a distorted one, were relaxed again by r²SCAN in a wider cell, with spin where they had it and values on 4×4. The meshes leave a change of under about 0.03 eV between the densities unresolved. A site has spin only where a moment is given. Nothing has spin–orbit coupling.", "check_against_measurements": "Eight partition energies, of B, P and As between Si or Ge and SiGe and of Be and Zn at junctions on GaAs and InP, were compared with values worked out from measured concentrations, after scaling to the measured alloy where that differed. r²SCAN had the preferred side right in all eight and missed them by 0.05 eV (root mean square), and HSE06 by 0.07 eV, against 0.12 eV for guessing no preference. Arsenic was tested only against Ge, and the values on Si are means over two ordered alloys, of which that with 25% Ge gave P no preference. No measurement tested the segregation energies to the interface itself, the shifts, the offsets, any interstitial, any other dopant or host, or any other sort of junction.", "numerical_checks": "In 13 cases at such junctions, r²SCAN single points in VASP came within 0.02 eV of our DFT code's for one segregation energy each and any shift, and a finer k-mesh moved those by up to 0.02 eV. A longer search found no lower site for that energy. In eight more, with Li, Na, Cu, Br, Tl, Pb, Sc and Cd, r²SCAN in VASP came within 0.03 eV.", "limits": "This is one ordered interface at 0 K, with one dopant atom in each cell. It has no steps, dislocations, vacancies, clusters or second phases, which can dominate a real sample, and nothing tests whether so much of the dopant would dissolve.", "interface": "Calculated figures here are r²SCAN's, unless another method is named. The cell is a coherent (110) superlattice of 27 Å of Si and 29 Å of Ge, in the diamond structure, at r²SCAN's lattice constant of Si (a = 5.444 Å). The Ge is compressed by 4.1% in the plane. In r²SCAN the clean cell has a gap of only 0.04 eV on a k-mesh through Γ, so a small shift of the bands can move charge between the layers. The strained Ge's own valence and conduction bands overlap slightly in r²SCAN. The atoms and the period were relaxed in r²SCAN from the ideal lattice's sites. No intermixed or stepped interface was tried, and there are no dislocations.", "definitions": "The segregation energy is that of the cell with Li on the lowest site found at the interface, less that with it on the lowest found in one side's interior, both as an interstitial. It is negative where the dopant prefers the interface, which reaches from about 3.9 Å under the boundary to 4.1 Å over it. The boundary is the height at which Si, below, meets Ge. The energies in sites count from that lowest site at the interface. Every cell is neutral and has one dopant, so in an interior too the dopants form a sheet. Its carriers can pass to the other side, 1 to 2 nm away, so that reference isn't a bulk crystal's at a set Fermi level. The shift is the rise that the dopant gives to the bands of Ge against those of Si, from the electrostatic potential at each side's deep atoms, followed along its slope to the boundary. Only one of the cell's two interfaces is doped. An offset is the edge of Ge less that of Si. Li was also tried in place of Ge or Si, with DFT only where the potential put that near the lowest. Sites that replace different atoms are compared at the chemical potentials that the crystals Si and Ge set.", "dopant_density_in_1e14_per_cm2": 1.59, "segregation_energy_eV": {"from the interior of Si": {"r2SCAN": -0.06, "HSE06": -0.08}, "from the interior of Ge": {"r2SCAN": 0.01, "HSE06": 0.02}}, "band_offset_shift_eV": {"r2SCAN": null, "HSE06": null}, "lowest_site_at_the_interface": {"relaxed_in": "r2SCAN", "place": "the interface", "sort": "as an interstitial", "height_over_the_boundary_A": 3.0, "neighbours": "10 Ge at 2.46 to 2.87 Å"}, "partition_energy_eV": {"inside Ge less inside Si": {"r2SCAN": -0.07, "HSE06": -0.1}}, "band_offsets_eV": {"r2SCAN": {"clean": {"valence": 0.85, "conduction": 0.02}}, "HSE06": {"clean": {"valence": 0.9, "conduction": -0.02}}}, "at_a_lower_density_in_r2SCAN": {"dopant_density_in_1e14_per_cm2": 0.8, "segregation_energy_eV": {"from the interior of Si": -0.12, "from the interior of Ge": 0.0}, "band_offset_shift_eV": null, "neighbours_at_the_interface": "10 Ge at 2.47 to 2.84 Å"}, "sites": [{"relaxed_in": "r2SCAN", "place": "the interior of Si", "sort": "as an interstitial", "height_over_the_boundary_A": -14.4, "neighbours": "10 Si at 2.43 to 2.75 Å", "counts_as_the_interface": false, "energy_eV": {"r2SCAN": 0.06, "HSE06": 0.08}}, {"relaxed_in": "r2SCAN", "place": "the interface", "sort": "as an interstitial", "height_over_the_boundary_A": -2.9, "neighbours": "10 Si at 2.43 to 2.74 Å", "counts_as_the_interface": true, "energy_eV": {"r2SCAN": 0.12}, "band_offset_shift_eV": {"r2SCAN": null}}, {"relaxed_in": "r2SCAN", "place": "the interface", "sort": "as an interstitial", "height_over_the_boundary_A": -0.9, "neighbours": "7 Si at 2.45 to 2.78 Å and 3 Ge at 2.47 to 2.76 Å", "counts_as_the_interface": true, "energy_eV": {"r2SCAN": 0.08}, "band_offset_shift_eV": {"r2SCAN": null}}, {"relaxed_in": "r2SCAN", "place": "the interface", "sort": "as an interstitial", "height_over_the_boundary_A": 1.1, "neighbours": "7 Ge at 2.45 to 2.82 Å and 2 Si at 2.51 to 2.82 Å", "counts_as_the_interface": true, "energy_eV": {"r2SCAN": 0.06, "HSE06": 0.06}, "band_offset_shift_eV": {"r2SCAN": null, "HSE06": null}}, {"relaxed_in": "r2SCAN", "place": "the interface", "sort": "as an interstitial", "height_over_the_boundary_A": 3.0, "neighbours": "10 Ge at 2.46 to 2.87 Å", "counts_as_the_interface": true, "energy_eV": {"r2SCAN": 0.0, "HSE06": 0.0}, "band_offset_shift_eV": {"r2SCAN": null, "HSE06": null}}, {"relaxed_in": "r2SCAN", "place": "the interior of Ge", "sort": "as an interstitial", "height_over_the_boundary_A": 13.3, "neighbours": "10 Ge at 2.46 to 2.86 Å", "counts_as_the_interface": false, "energy_eV": {"r2SCAN": -0.01, "HSE06": -0.02}}], "change_in_an_electrons_potential_energy": {"about": "In r²SCAN, with the dopant on that lowest site: the median over the other atoms in slices of 4 Å, against the deep atoms of Si.", "height_over_the_boundary_A": [-25, -21, -17, -13, -10, -6, -2, 2, 6, 10, 14, 18, 23, 27], "eV": [0.0, 0.01, 0.02, 0.01, -0.03, -0.11, -0.28, -0.52, -0.43, -0.23, -0.13, -0.07, -0.04, -0.02]}, "why_null": ["For r²SCAN's shift, HSE06's shift, the lower density's shift and a shift in sites: the doped cell has a partly filled band or bent bands, so that the shift depends on where it's read."], "structures": {"about": "Cartesian positions in Å, both relaxed in r²SCAN. The doped one has the lowest site at the interface, and began with the dopant in a hole of the clean one. Atoms count from 1.", "cell": [[6.668, 0.0, 0.0], [0.0, 9.4299, 0.0], [0.0, 0.0, 55.6069]], "boundary_z": 26.69, "clean": ["Si -0.008 0.008 0.714", "Si 2.214 3.151 0.714", "Si 4.436 6.295 0.714", "Si 4.455 8.639 0.714", "Si 0.010 2.352 0.714", "Si 2.232 5.495 0.714", "Si 1.113 8.643 2.623", "Si 3.336 2.357 2.623", "Si 5.559 5.500 2.623", "Si 3.331 0.003 2.623", "Si 5.554 3.147 2.623", "Si 1.109 6.290 2.623", "Si 4.445 8.645 4.545", "Si -0.001 2.358 4.545", "Si 2.222 5.502 4.545", "Si -0.001 0.001 4.545", "Si 2.222 3.145 4.545", "Si 4.444 6.288 4.545", "Si 3.334 0.001 6.469", "Si 5.557 3.144 6.469", "Si 1.111 6.287 6.470", "Si 1.111 8.645 6.469", "Si 3.333 2.359 6.469", "Si 5.556 5.502 6.469", "Si -0.001 0.000 8.394", "Si 2.222 3.144 8.394", "Si 4.445 6.287 8.394", "Si 4.444 8.645 8.394", "Si -0.001 2.358 8.394", "Si 2.222 5.501 8.394", "Si 1.110 8.644 10.318", "Si 3.333 2.358 10.318", "Si 5.556 5.501 10.318", "Si 3.333 0.000 10.319", "Si 5.556 3.143 10.319", "Si 1.111 6.287 10.319", "Si 4.444 8.644 12.243", "Si -0.001 2.357 12.243", "Si 2.222 5.501 12.243", "Si 0.000 0.000 12.243", "Si 2.223 3.144 12.243", "Si 4.445 6.287 12.243", "Si 3.333 0.000 14.168", "Si 5.556 3.143 14.168", "Si 1.110 6.286 14.168", "Si 1.110 8.644 14.168", "Si 3.332 2.357 14.168", "Si 5.555 5.501 14.168", "Si -0.001 0.000 16.092", "Si 2.222 3.143 16.092", "Si 4.445 6.287 16.092", "Si 4.444 8.644 16.092", "Si -0.001 2.357 16.092", "Si 2.222 5.501 16.092", "Si 1.110 8.644 18.017", "Si 3.333 2.357 18.017", "Si 5.555 5.500 18.017", "Si 3.333 0.000 18.017", "Si 5.556 3.143 18.016", "Si 1.111 6.286 18.017", "Si 4.444 8.644 19.941", "Si -0.001 2.357 19.941", "Si 2.221 5.500 19.941", "Si -0.001 -0.001 19.941", "Si 2.222 3.143 19.941", "Si 4.444 6.286 19.941", "Si 3.334 0.000 21.865", "Si 5.556 3.143 21.866", "Si 1.110 6.287 21.866", "Si 1.111 8.644 21.865", "Si 3.334 2.357 21.865", "Si 5.556 5.500 21.865", "Si -0.004 0.001 23.787", "Si 2.219 3.144 23.787", "Si 4.442 6.288 23.787", "Si 4.447 8.641 23.787", "Si 0.001 2.354 23.787", "Si 2.224 5.498 23.788", "Si 1.119 8.637 25.697", "Si 3.342 2.350 25.696", "Si 5.565 5.492 25.696", "Si 3.324 0.006 25.696", "Si 5.546 3.148 25.696", "Si 1.101 6.293 25.696", "Ge 4.414 8.664 27.679", "Ge -0.031 2.378 27.678", "Ge 2.192 5.520 27.678", "Ge 0.029 -0.022 27.678", "Ge 2.251 3.121 27.678", "Ge 4.474 6.265 27.678", "Ge 3.356 -0.017 29.737", "Ge 5.579 3.126 29.737", "Ge 1.133 6.270 29.737", "Ge 1.086 8.660 29.737", "Ge 3.309 2.374 29.737", "Ge 5.531 5.516 29.737", "Ge 0.020 -0.015 31.788", "Ge 2.242 3.128 31.788", "Ge 4.465 6.271 31.787", "Ge 4.422 8.659 31.788", "Ge -0.024 2.372 31.788", "Ge 2.199 5.515 31.788", "Ge 1.089 8.659 33.836", "Ge 3.311 2.373 33.836", "Ge 5.534 5.515 33.836", "Ge 3.354 -0.014 33.837", "Ge 5.576 3.128 33.837", "Ge 1.131 6.272 33.836", "Ge 4.422 8.659 35.885", "Ge -0.023 2.372 35.886", "Ge 2.199 5.515 35.885", "Ge 0.019 -0.015 35.885", "Ge 2.242 3.128 35.885", "Ge 4.465 6.272 35.885", "Ge 3.354 -0.015 37.935", "Ge 5.577 3.128 37.935", "Ge 1.131 6.272 37.934", "Ge 1.089 8.659 37.934", "Ge 3.311 2.372 37.935", "Ge 5.533 5.516 37.934", "Ge 0.020 -0.015 39.984", "Ge 2.243 3.128 39.984", "Ge 4.465 6.272 39.984", "Ge 4.423 8.659 39.984", "Ge -0.023 2.372 39.984", "Ge 2.199 5.515 39.984", "Ge 1.089 8.659 42.033", "Ge 3.311 2.372 42.033", "Ge 5.534 5.515 42.033", "Ge 3.354 -0.015 42.033", "Ge 5.577 3.128 42.033", "Ge 1.131 6.272 42.033", "Ge 4.423 8.659 44.082", "Ge -0.022 2.372 44.082", "Ge 2.200 5.516 44.082", "Ge 0.021 -0.015 44.083", "Ge 2.243 3.128 44.082", "Ge 4.466 6.272 44.082", "Ge 3.355 -0.015 46.131", "Ge 5.578 3.128 46.132", "Ge 1.132 6.272 46.132", "Ge 1.090 8.659 46.132", "Ge 3.312 2.372 46.131", "Ge 5.534 5.515 46.131", "Ge 0.022 -0.014 48.181", "Ge 2.244 3.128 48.180", "Ge 4.466 6.272 48.180", "Ge 4.424 8.659 48.180", "Ge -0.021 2.373 48.180", "Ge 2.201 5.516 48.180", "Ge 1.091 8.659 50.229", "Ge 3.313 2.373 50.229", "Ge 5.535 5.516 50.229", "Ge 3.356 -0.015 50.229", "Ge 5.579 3.128 50.229", "Ge 1.133 6.271 50.229", "Ge 4.422 8.661 52.279", "Ge -0.023 2.374 52.279", "Ge 2.199 5.518 52.279", "Ge 0.024 -0.016 52.279", "Ge 2.247 3.127 52.279", "Ge 4.469 6.270 52.279", "Ge 3.365 -0.020 54.339", "Ge 5.587 3.122 54.339", "Ge 1.142 6.266 54.339", "Ge 1.082 8.665 54.339", "Ge 3.305 2.379 54.339", "Ge 5.527 5.522 54.339"], "doped": ["Si -0.010 0.007 0.720", "Si 2.213 3.151 0.720", "Si 4.436 6.294 0.720", "Si 4.456 8.637 0.720", "Si 0.010 2.350 0.719", "Si 2.233 5.494 0.719", "Si 1.115 8.642 2.624", "Si 3.338 2.355 2.624", "Si 5.560 5.499 2.624", "Si 3.331 0.003 2.624", "Si 5.554 3.146 2.624", "Si 1.108 6.290 2.624", "Si 4.447 8.644 4.541", "Si 0.001 2.357 4.541", "Si 2.224 5.500 4.541", "Si 0.000 0.001 4.541", "Si 2.222 3.145 4.541", "Si 4.445 6.288 4.541", "Si 3.334 0.001 6.461", "Si 5.556 3.144 6.461", "Si 1.111 6.288 6.461", "Si 1.112 8.644 6.461", "Si 3.335 2.357 6.461", "Si 5.558 5.501 6.461", "Si 0.000 0.001 8.381", "Si 2.222 3.144 8.381", "Si 4.445 6.288 8.381", "Si 4.446 8.644 8.381", "Si 0.001 2.358 8.381", "Si 2.224 5.501 8.381", "Si 1.112 8.644 10.301", "Si 3.335 2.358 10.301", "Si 5.558 5.501 10.301", "Si 3.334 0.001 10.301", "Si 5.556 3.145 10.301", "Si 1.111 6.288 10.301", "Si 4.446 8.644 12.221", "Si 0.001 2.358 12.221", "Si 2.224 5.501 12.221", "Si 0.000 0.002 12.221", "Si 2.222 3.145 12.221", "Si 4.445 6.288 12.221", "Si 3.333 0.001 14.140", "Si 5.556 3.145 14.141", "Si 1.111 6.288 14.141", "Si 1.112 8.645 14.141", "Si 3.335 2.358 14.141", "Si 5.557 5.501 14.142", "Si -0.001 0.001 16.061", "Si 2.222 3.145 16.061", "Si 4.445 6.288 16.062", "Si 4.446 8.644 16.059", "Si 0.001 2.358 16.061", "Si 2.223 5.501 16.061", "Si 1.112 8.644 17.981", "Si 3.334 2.358 17.981", "Si 5.557 5.501 17.982", "Si 3.333 0.001 17.978", "Si 5.556 3.144 17.981", "Si 1.111 6.287 17.981", "Si 4.445 8.643 19.897", "Si 0.000 2.357 19.901", "Si 2.223 5.501 19.901", "Si -0.002 0.001 19.900", "Si 2.221 3.144 19.901", "Si 4.444 6.287 19.902", "Si 3.330 0.001 21.814", "Si 5.555 3.144 21.822", "Si 1.109 6.288 21.822", "Si 1.111 8.643 21.820", "Si 3.335 2.356 21.821", "Si 5.557 5.499 21.824", "Si -0.006 0.005 23.737", "Si 2.218 3.146 23.738", "Si 4.441 6.286 23.744", "Si 4.449 8.638 23.727", "Si 0.001 2.357 23.742", "Si 2.225 5.497 23.739", "Si 1.112 8.626 25.640", "Si 3.341 2.362 25.649", "Si 5.567 5.495 25.652", "Si 3.304 0.021 25.608", "Si 5.546 3.150 25.650", "Si 1.103 6.287 25.647", "Ge 4.387 8.685 27.583", "Ge -0.030 2.377 27.631", "Ge 2.177 5.524 27.640", "Ge 0.050 -0.024 27.632", "Ge 2.255 3.121 27.638", "Ge 4.472 6.244 27.643", "Ge 3.396 0.033 29.730", "Ge 5.598 3.041 29.726", "Ge 1.151 6.250 29.727", "Ge 1.158 8.681 29.728", "Ge 3.287 2.419 29.726", "Ge 5.532 5.418 29.729", "Ge 0.040 -0.020 31.813", "Ge 2.248 3.127 31.805", "Ge 4.467 6.253 31.802", "Ge 4.391 8.683 31.868", "Ge -0.023 2.372 31.812", "Ge 2.187 5.520 31.804", "Ge 1.076 8.647 33.877", "Ge 3.307 2.390 33.866", "Ge 5.538 5.519 33.864", "Ge 3.335 0.001 33.920", "Ge 5.581 3.127 33.866", "Ge 1.142 6.261 33.870", "Ge 4.426 8.653 35.945", "Ge -0.025 2.376 35.921", "Ge 2.201 5.515 35.927", "Ge 0.022 -0.013 35.929", "Ge 2.244 3.126 35.926", "Ge 4.470 6.265 35.920", "Ge 3.354 -0.016 37.988", "Ge 5.579 3.126 37.974", "Ge 1.134 6.271 37.976", "Ge 1.088 8.659 37.978", "Ge 3.312 2.372 37.975", "Ge 5.536 5.514 37.973", "Ge 0.022 -0.016 40.026", "Ge 2.244 3.127 40.024", "Ge 4.468 6.270 40.022", "Ge 4.424 8.657 40.032", "Ge -0.022 2.372 40.023", "Ge 2.202 5.515 40.024", "Ge 1.090 8.658 42.072", "Ge 3.312 2.372 42.071", "Ge 5.536 5.514 42.070", "Ge 3.355 -0.016 42.076", "Ge 5.578 3.127 42.070", "Ge 1.133 6.271 42.071", "Ge 4.425 8.658 44.120", "Ge -0.021 2.371 44.116", "Ge 2.202 5.515 44.117", "Ge 0.021 -0.015 44.118", "Ge 2.244 3.128 44.117", "Ge 4.467 6.271 44.116", "Ge 3.355 -0.015 46.164", "Ge 5.578 3.128 46.161", "Ge 1.133 6.271 46.162", "Ge 1.091 8.658 46.163", "Ge 3.313 2.371 46.162", "Ge 5.536 5.515 46.162", "Ge 0.021 -0.015 48.207", "Ge 2.243 3.129 48.206", "Ge 4.466 6.272 48.206", "Ge 4.425 8.658 48.208", "Ge -0.021 2.372 48.206", "Ge 2.202 5.515 48.206", "Ge 1.091 8.659 50.250", "Ge 3.313 2.372 50.250", "Ge 5.536 5.515 50.250", "Ge 3.355 -0.015 50.251", "Ge 5.578 3.128 50.250", "Ge 1.132 6.272 50.250", "Ge 4.423 8.660 52.296", "Ge -0.023 2.373 52.295", "Ge 2.200 5.517 52.295", "Ge 0.023 -0.016 52.296", "Ge 2.246 3.127 52.295", "Ge 4.468 6.270 52.295", "Ge 3.363 -0.020 54.350", "Ge 5.586 3.123 54.349", "Ge 1.141 6.266 54.349", "Ge 1.083 8.664 54.350", "Ge 3.305 2.378 54.349", "Ge 5.528 5.521 54.349", "Li 5.493 7.880 29.716"]}, "run_times": ["r²SCAN relaxation in our DFT code, 19 runs (168 to 169 atoms): 146 to 392 s each on 16 vCPUs (AMD EPYC, Intel Xeon).", "search of the dopant's sites with the learned potential PET-MAD (168 atoms): 495 s on 16 vCPUs (AMD EPYC).", "r²SCAN relaxation in our DFT code, 10 runs (169 to 337 atoms): 156 to 393 s each on 32 vCPUs (AMD EPYC).", "r²SCAN single point in our DFT code, 11 runs (168 to 337 atoms): 190 to 635 s each on 32 vCPUs (AMD EPYC).", "r²SCAN single point in our DFT code, 13 runs (168 to 169 atoms): 55 to 305 s each on 16 vCPUs (AMD EPYC, Intel Xeon).", "HSE06 single point in our DFT code, 5 runs (168 to 169 atoms): 230 to 312 s each on 60 vCPUs (AMD EPYC, Intel Xeon).", "HSE06 single point in our DFT code, 5 runs (168 to 169 atoms): 98 to 168 s each on 32 vCPUs (AMD EPYC).", "r²SCAN band edges of a bulk crystal in our DFT code, 4 runs (2 atoms): 4 to 11 s each on 16 vCPUs (AMD EPYC).", "HSE06 band edges of a bulk crystal in our DFT code, 2 runs (2 atoms): 6 to 9 s each on 16 vCPUs (AMD EPYC)."]}